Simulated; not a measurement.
{"formula": "Ti4ZnC2Bi", "space_group": "P-6m2", "property": "Bader charges", "method": {"name": "r²SCAN, with Bader's analysis of the density", "program": "our DFT code", "known_error": "In our tests on over 100 crystals, our DFT code's and VASP's mean charges of an element differed by 0.01 e in the median, and by about 0.3 e at most, in perchlorates, where our DFT code's match a calculation with all the electrons."}, "notes": ["A Bader charge is not an oxidation state: in a salt it's usually smaller, and in an alloy it also counts how the atoms share the space.", "Our own script averages the atoms' charges, and gives any maximum of the density on a bond between two like atoms of a non-metal or metalloid to those atoms.", "Electrons between the atoms, as in an electride, count as an atom's unless the density has a maximum there.", "The values leave out spin–orbit coupling."], "values": {"mean_charges_e": {"Ti": 1.48, "Zn": -0.89, "C": -2.14, "Bi": -0.77}, "mean_basin_volumes_Å3": {"Ti": 10.2, "Zn": 22.7, "C": 14.1, "Bi": 26.9}}, "structure": {"cell": {"a": 3.172, "c": 13.596}, "sites": [["Ti", "2g", 0, 0, 0.3233], ["Ti", "2h", "1/3", "2/3", 0.1615], ["Zn", "1a", 0, 0, 0], ["C", "2i", "2/3", "1/3", 0.2435], ["Bi", "1d", "1/3", "2/3", 0.5]], "relaxed_in": "r²SCAN", "starting_structure": "a calculated one from the Open Quantum Materials Database"}, "ground_state": {"method": "r²SCAN", "program": "our DFT code", "energy_above_hull_meV_per_atom": 94, "magnetic_order": "none"}, "run_times": {"this_property": ["Our DFT code, r²SCAN single point with Bader charges (8 atoms, 1,024 k-points): 18 s on 4 vCPUs (AMD EPYC)."]}}